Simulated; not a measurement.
{"formula": "SeO2", "space_group": "Cc", "property": "band gap under pressure", "method": {"name": "r²SCAN+rVV10, from cells of slightly less and more volume with the shape and atoms relaxed, at 0 K", "program": "dft", "known_error": "In our tests of r²SCAN on nine mostly stiff crystals without moments, the gap's dE/d ln V was on average 1.0 eV from the measured one and its dE/dP 7 meV per GPa, though a soft crystal's error per GPa can be many times that."}, "notes": ["Its molecules, chains or layers are only weakly bound to one another, so the modulus, and any slope per GPa, is rough.", "The remaining notes are on the crystal's structure and ground state.", "The gap in r²SCAN+rVV10 is typically 20 to 30% too narrow, by our tests."], "caution": "Some of these results are doubtful; see the notes after them.", "structure": {"cell": {"a": 7.86, "b": 13.473, "c": 4.002, "beta": 118.87}, "sites": [["Se", "4a", 0, 0.143, 0], ["Se", "4a", 0.0481, 0.3786, 0.2075], ["O", "4a", -0.0029, 0.255, 0.2801], ["O", "4a", 0.2513, 0.346, 0.1241], ["O", "4a", 0.3918, 0.0973, 0.2674], ["O", "4a", 0.4857, 0.4327, 0.7954]], "relaxed_in": "r²SCAN+rVV10", "starting_structure": "a calculated one from the Alexandria database"}, "values": {"gap_slope_with_pressure_meV_per_GPa": -107, "gap_slope_with_log_volume_eV": 1.9, "least_direct_gap_slope_with_log_volume_eV": 0.92, "hydrostatic_bulk_modulus_GPa": 17.8}, "ground_state": {"method": "r²SCAN+rVV10", "program": "dft", "energy_above_hull_meV_per_atom": 59, "band_gap_eV": 3.42, "magnetic_order": "none"}, "notes_on_the_results": {"notes": ["With 2% less and more volume (steps of 0.02 in ln V), and the shape and atoms relaxed, the pressure changes by +0.38 and −0.33 GPa, which is a bulk modulus of 17.8 GPa. Each 1% of volume changes a by 0.27%, b by 0.23% and c by 0.49%, and the angles too.", "The r²SCAN+rVV10 gap changes by −39 meV when squeezed and by +37 meV when stretched, so dE/d ln V is 1.90 eV and dE/dP is −107.3 meV per GPa.", "The least direct gap changes by −19 meV when squeezed and by +18 meV when stretched, so its dE/d ln V is 0.92 eV and its dE/dP is −52.0 meV per GPa.", "In this method a strain lowers the structure's energy, so it is mechanically unstable, and these results are for it with its symmetry kept.", "A slope of under 1 eV in the volume is within the method's error, so even its sign is unsure.", "The remaining notes are on the crystal's structure and ground state.", "The crystal lies 59 meV per atom above another structure of this formula, a measured one (COD 9008418) in space group P4_2/mbc."]}, "run_times": {"this_property": ["r²SCAN+rVV10 relaxation in a fixed cell, 9 runs (12 atoms, 225 k-points): from 11 s (1 step) to 87 s (8 steps) on 16 vCPUs (Intel Xeon), summing to 5.6 min.", "r²SCAN+rVV10 single point with band energies, 3 runs (12 atoms, 54 k-points): from 7 s to 12 s (both of those: bands at 73 k-points) on 16 vCPUs (Intel Xeon), summing to 31 s.", "Together these used 98 vCPU-minutes."]}}